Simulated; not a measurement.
{"formula": "(C2H6OS)(CHBr3)", "space_group": "Cc", "property": "effective masses", "method": {"name": "r²SCAN+rVV10 without spin–orbit coupling or phonons, as the bare bands' conductivity masses, averaged over each edge's carriers at 300 K", "program": "The DFT code and BoltzTraP2 26.3.1"}, "notes": ["A carrier's mass is the harmonic mean over directions.", "The distance to the next band is the least at one k-point, among the states within 0.1 eV of the edge.", "Coordinates of k are in the reciprocal axes of the conventional cell.", "The remaining notes are on the crystal's structure and ground state.", "In a crystal of molecules, the gap in r²SCAN+rVV10 was typically 35 to 45% narrower than by G₀W₀ in our tests."], "values": {"electron_mass_mₑ": 3.5, "electron_masses_by_direction_mₑ": {"at 2° from [10−1]": 2.0, "along b": 4.8, "at 18° from [101]": 7.0}, "electron_density_of_states_mass_mₑ": 5.2, "effective_density_of_conduction_states_at_300_K_per_cm3": 3e+20, "conduction_bottom_at": "near k = (0.68, 0.04, −0.25)", "distance_to_the_next_conduction_band_eV": 0.04, "hole_mass_mₑ": 6.8, "hole_masses_by_direction_mₑ": {"at 3° from [10−1]": 3.5, "at 17° from [101]": 7.7, "along b": 47}, "hole_density_of_states_mass_mₑ": 6.6, "effective_density_of_valence_states_at_300_K_per_cm3": 4.2e+20, "valence_top_at": "Γ", "distance_to_the_next_valence_band_eV": 0.01}, "structure": {"cell": {"a": 7.989, "b": 9.495, "c": 11.307, "beta": 94.44}, "sites": [["C", "4a", 0, 0.0252, 0], ["C", "4a", 0.0113, 0.3519, 0.7683], ["C", "4a", 0.374, 0.1077, 0.7364], ["H", "4a", 0.0359, 0.3653, 0.6754], ["H", "4a", 0.1068, 0.2865, 0.8147], ["H", "4a", 0.2499, 0.0609, 0.7411], ["H", "4a", 0.3728, 0.2184, 0.7612], ["H", "4a", 0.3876, 0.1944, 0.2761], ["H", "4a", 0.4127, 0.438, 0.428], ["H", "4a", 0.4174, 0.0956, 0.6479], ["O", "4a", 0.1891, 0.4178, 0.3251], ["S", "4a", 0.018, 0.4804, 0.3416], ["Br", "4a", 0.1085, 0.1423, 0.4436], ["Br", "4a", 0.1588, 0.1751, 0.0423], ["Br", "4a", 0.3676, 0.4819, 0.1321]], "relaxed_in": "r²SCAN+rVV10", "starting_structure": "a measured one from the Crystallography Open Database"}, "ground_state": {"method": "r²SCAN+rVV10", "program": "dft", "energy_above_hull_meV_per_atom": 209, "magnetic_order": "none"}, "notes_on_the_results": {"notes": ["The remaining notes are on the crystal's structure and ground state.", "Its volume ends 8% smaller and its cell's c ends 6% shorter than in the measured structure from which it began. The calculation leaves out thermal and zero-point expansion."], "on_the_method": {"known_error": "We have no test on crystals of molecules or on bands as narrow as its electrons' and holes', whose masses depend strongly on the functional, and whose real carriers often hop as small polarons."}}, "run_times": {"this_property": ["r²SCAN+rVV10 single point with band energies, 7 runs (30 atoms, 24 k-points): from 7 s (bands at 1 k-point) to 47 s (bands at 320 k-points) on 16 vCPUs (AMD EPYC), summing to 3.0 min.", "BoltzTraP2, band interpolation and Boltzmann transport (30 atoms, 4 bands, 536 irreducible k-points): 18 s on 4 vCPUs (AMD EPYC).", "Together these used 50 vCPU-minutes."]}}